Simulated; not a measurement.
{"step": "Al(N(CH3)2)Cl2* → AlCl2* + N(CH3)2*", "face": "γ-TiAl(110)", "about": "Part of a network of reactions for the thermal atomic layer deposition of TiAl on itself. The slab was cut from the crystal at rev-vdW-DF2's lattice (a = 2.808, c = 4.064 Å), and is 8.4 Å thick, with its lowest 57% of atoms held and Al outermost. Its indices are those of the usual four-atom cell, whose a is √2 times that one. In rev-vdW-DF2 it had the lowest surface energy, by only 1 to 3%, of 8 endings of 5 low-index faces that aren't polar, each in its smallest cell, at chemical potentials midway between those of the film's equilibria with its two neighbouring solids. In rev-vdW-DF2's tests of this slab with Cl, CO and an adatom, a finer k-mesh than the energies' moved an energy of adsorption by up to 0.02 eV (1.3%), a wider cell (where the site was the same) by 0.02 eV (1.4%), and more held layers by 0.09 eV (6.0%), where the percentages are of those energies' mean size. The film is taken to be this form of the crystal, though it may grow in another, or be amorphous. The clean slab has no moment in rev-vdW-DF2, but r²SCAN+rVV10 has a magnetic state that is 5 meV an atom lower, which isn't used.", "method": "Plane-wave PAW DFT in our DFT code. rev-vdW-DF2 made the structures and vibrations, from starts that learned potentials proposed, and r²SCAN+rVV10, optB88-vdW and RPBE are single points on those structures. optB88-vdW is close kin to rev-vdW-DF2, so their agreement shows little, and RPBE has no dispersion, so it binds large fragments too weakly. A star marks what is adsorbed. Each fragment is alone in its cell on a clean face, where a film that grows is crowded and rough. Energies are electronic, with no zero-point energy unless they say so. The slab is Al48Ti36, with its lowest 48 atoms held, in a cell of 1.37 nm² by 25 Å, with a dipole correction. Its k-mesh is 2×2 shifted for structures and 3×3 for energies, which are extrapolated from a Gaussian smearing of 0.2 eV. Each energy had a search for lower electronic states. rev-vdW-DF2's also tested for a magnet, and the other methods have spin only where it found one. Wavenumbers are with the slab held still, so by the reduced mass the stretch of a bond to one of its atoms is too low, by up to about half where that atom is much the lighter. Reactants and products are each at their lowest found, and apart, from runs that aren't among those timed here. Free molecules and solids were relaxed in rev-vdW-DF2 too, in cells and meshes of their own, and each method has one cutoff for them and the slab. Atoms count as bonded within 1.22 times the sum of their covalent radii plus 0.1 Å, and hollows of different stacking aren't told apart.", "search": "The learned potential PET-MAD began 18 scans and 40 guesses with the bonds half made, and refined the lowest, which it also tried at 24 other places. Another learned potential climbed from 32 copies of the lowest tops. DFT tried 2 of the lowest paths, and a lower one may exist. Moves between sites and conformers are taken to be faster than the step. One calculator jumped between all these structures, which is the likely cause of any warning on its trajectory's energy.", "known_errors": ["Against 15 barriers of small molecules on Ru, Rh, Ir and NiAl, derived from measurements (three are those of functionals that match molecular beams, one of them RPBE), the mean absolute error was 0.41 eV (46% of the mean size) in rev-vdW-DF2, 0.50 (55%) in r²SCAN+rVV10, 0.35 (39%) in optB88-vdW and 0.16 (18%) in RPBE. On average rev-vdW-DF2 put the 7 from the gas 0.56 eV (77%) too low, the 5 splittings on the surface 0.29 eV (31%) too low and the 3 recombinations 0.28 eV (22%) too high. In rev-vdW-DF2, 29 differences between them of over 0.2 eV (0.87 on average) were 58% off, and 86% had the right sign. So rev-vdW-DF2 missed our pass mark (0.2 eV and 25%, with differences under 50% off and 85% right in sign). RPBE met it. Trends between faces are barely tested. No measured case had a halogen, a precursor or a large ligand, or was on Mo or a silicide.", "In all 26 whole reactions that were checked against tabulated enthalpies (of metal halides, carbonyls and RuO₄), all four methods put the way from the gaseous precursor to the film too far uphill, by a mean 1.6 to 1.9 eV a molecule (47% to 57% of the mean size). Their spread doesn't show this error, and how it's shared among the steps is unknown.", "A random 162 steps were searched again on PET-MAD alone, about three times as hard and from another seed. In rev-vdW-DF2 its top was over 0.1 eV lower (about 14% of a typical barrier) in 24, and that much higher in 11. Only 10 of the lower ones were converged saddles that lead to the products, and those were at most 0.5 eV lower.", "As a test of the program alone, VASP made r²SCAN+rVV10 single points on the same structures for 1099 steps of smaller fragments without spin. Its barriers differed from our DFT code's by a mean 0.004 eV (0.6% of their mean size), and by at most 0.03."], "outcome": "The top is a saddle that was converged on DFT's forces, with a negative curvature along its mode. DFT relaxations from its two sides gave the structures before and after it. Those could stop at 0.05 eV/Å, so either may be a shelf and no true minimum.", "top_above_the_reactants_eV": {"rev-vdW-DF2": 0.92, "r²SCAN+rVV10": 1.03, "optB88-vdW": 0.94, "RPBE": 0.88, "range": "0.15 eV, 16% of their mean size (0.11 eV without RPBE)"}, "top_above_the_free_molecule_eV": {"rev-vdW-DF2": -1.53, "r²SCAN+rVV10": -1.58, "optB88-vdW": -1.53, "RPBE": -0.46, "range": "1.12 eV, 88% of their mean size (0.05 eV without RPBE)", "signs": "agree"}, "reaction_energy_eV": {"rev-vdW-DF2": 0.39, "r²SCAN+rVV10": 0.47, "optB88-vdW": 0.43, "RPBE": 0.34, "range": "0.13 eV, 32% of their mean size (0.08 eV without RPBE)", "signs": "agree"}, "rates": {"about": "By transition-state theory, at kT/h over the highest in free energy of the top and the two sides, with no tunnelling, diffusion or count of equivalent paths. Where two fragments meet, a constant is per site, and is to be multiplied by both coverages. The adsorbate's atoms vibrate harmonically on a rigid slab, with imaginary modes and those under 50 cm⁻¹ raised to that, which understates the entropy of what is loosely bound.", "°C": [200, 300, 400], "forward": {"rev-vdW-DF2_zero_point_change_to_the_top_eV": -0.05, "rev-vdW-DF2_prefactor_over_the_top_at_300_°C_per_s": "1.9e+13", "log10_rate_constant_per_s": {"rev-vdW-DF2": [4.0, 5.7, 6.8], "r²SCAN+rVV10": [2.7, 4.6, 6.0], "optB88-vdW": [3.8, 5.5, 6.7], "RPBE": [4.4, 6.0, 7.1], "range": [1.7, 1.4, 1.1], "range_without_RPBE": [1.3, 1.1, 0.8]}}, "backward": {"rev-vdW-DF2_zero_point_change_to_the_top_eV": -0.02, "rev-vdW-DF2_prefactor_over_the_top_at_300_°C_per_s": "4.5e+12", "log10_rate_constant_per_s": {"rev-vdW-DF2": [7.2, 8.2, 8.9], "r²SCAN+rVV10": [6.8, 7.9, 8.6], "optB88-vdW": [7.5, 8.4, 9.0], "RPBE": [7.1, 8.1, 8.8], "range": [0.7, 0.5, 0.4], "range_without_RPBE": [0.7, 0.5, 0.4]}}, "from_the_gas": {"about": "Of an ideal gas that is trapped at every collision, and then either leaves or takes this step, on 15 sites a nm².", "collisions_per_site_and_s_at_10_Pa": [6800.0, 6200.0, 5700.0], "log10_chance_per_collision": {"rev-vdW-DF2": [0.0, 0.0, 0.0], "r²SCAN+rVV10": [0.0, 0.0, 0.0], "optB88-vdW": [0.0, 0.0, 0.0], "RPBE": [-0.6, -1.2, -1.6], "range": [0.6, 1.2, 1.6], "range_without_RPBE": [0.0, 0.0, 0.0]}}}, "in_rev-vdW-DF2": {"apart": {"Al(N(CH3)2)Cl2*": "Al to 4 Al and 1 Ti; N to 1 Al; Cl to 1 Al", "AlCl2*": "Al to 4 Al and 1 Ti; Cl to 1 Al (×2)", "N(CH3)2*": "N to 2 Al"}, "along_the_path": {"before": {"eV_against_the_top_on_the_structures_mesh": -0.9, "parting_Al1–N6_Å": 1.99, "bonded": "Al to 4 Al and 1 Ti; N to 1 Al; Cl to 1 Al"}, "top": {"eV_against_the_top_on_the_structures_mesh": 0.0, "parting_Al1–N6_Å": 3.23, "bonded": "Al to 4 Al and 1 Ti; N to 1 Al; Cl to 1 Al (×2)"}, "after": {"eV_against_the_top_on_the_structures_mesh": -0.54, "parting_Al1–N6_Å": 3.76, "bonded": "Al to 4 Al and 1 Ti; N to 2 Al; Cl to 1 Al"}}, "at_the_top": {"bonds_to_the_slab_Å": {"Al1–Ti(s)": [2.58], "Al1–Al(s)": [2.8, 2.82, 2.85, 2.89], "N6–Al(s)": [1.88], "Cl11–Al(s)": [2.68], "Cl12–Al(s)": [2.77]}, "own_bonds_Å": {"C2–N6": 1.46, "N6–C7": 1.46, "Al1–Cl11": 2.24, "Al1–Cl12": 2.23}, "bader_charge_e": -1.5, "bader_charges_e": {"Al1": 0.92, "C2": 0.32, "N6": -1.36, "C7": 0.33, "Cl11": -0.84, "Cl12": -0.83}, "work_function_eV": {"clean": 4.29, "with_it": 4.45}, "d_band_centre_of_the_bonded_atoms_when_clean_eV": 1.13, "largest_move_of_a_slab_atom_Å": 0.2, "wavenumbers_cm-1": "88i 14 59 79 84 113 125 136 153 174 193 210 244 260 319 394 411 491 929 1033 1062 1108 1127 1219 1382 1404 1411 1424 1431 1457 2849 2864 2899 2909 2981 2990", "structure_Å": "Al1 0.00 0.00 1.33; C2 1.26 -3.02 2.70; H3 0.36 -3.24 2.10; H4 0.94 -2.47 3.60; H5 1.69 -3.99 3.04; N6 2.23 -2.26 1.93; C7 3.40 -1.97 2.75; H8 4.12 -1.35 2.20; H9 3.11 -1.42 3.66; H10 3.91 -2.90 3.07; Cl11 1.39 1.16 2.64; Cl12 -1.50 -0.92 2.70; Ti(s) 0.05 -0.13 -1.25; Al(s) 2.10 -1.56 0.19; Al(s) -2.10 -1.52 0.06; Al(s) 2.15 1.29 0.08; Al(s) -2.11 1.29 -0.04"}}, "notes": ["No barrier was sought between the gas and its adsorbed state."], "run_times": ["a search for a fragment's poses with the learned potential PET-MAD (96 atoms): 529 s on 16 vCPUs (AMD EPYC).", "a search for a step's saddles with the learned potential PET-MAD (96 atoms): 1,864 s on 16 vCPUs (Intel Xeon).", "rev-vdW-DF2 search for a saddle and its ends in our DFT code, with the learned potential PET-MAD choosing the steps, 2 runs (96 atoms): 438 to 474 s each on 16 vCPUs (AMD EPYC).", "rev-vdW-DF2 relaxation of a slab in our DFT code (84 atoms): 24 s on 16 vCPUs (AMD EPYC).", "rev-vdW-DF2 single point on a slab in our DFT code, with a search for lower electronic states, 3 runs (84 to 96 atoms): 22 to 466 s each on 16 vCPUs (AMD EPYC, Intel Xeon).", "r²SCAN+rVV10 single point on a slab in our DFT code, with a search for lower electronic states, 2 runs (84 to 96 atoms): 85 to 162 s each on 16 vCPUs (AMD EPYC).", "optB88-vdW single point on a slab in our DFT code, with a search for lower electronic states, 2 runs (84 to 96 atoms): 35 to 63 s each on 16 vCPUs (AMD EPYC, Intel Xeon).", "RPBE single point on a slab in our DFT code, with a search for lower electronic states, 2 runs (84 to 96 atoms): 26 to 61 s each on 16 vCPUs (AMD EPYC, Intel Xeon).", "searches for saddles and their ends with a learned potential, and not DFT (96 atoms): 18 s on one shared H100.", "rev-vdW-DF2 force constants of an adsorbate by finite differences in our DFT code, 2 runs (96 atoms): 1,006 to 1,167 s each on 16 vCPUs (Intel Xeon)."]}